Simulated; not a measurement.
{"formula": "Hg(NO3)(OH)", "space_group": "P2_1/c", "property": "point defect", "of": {"defect": "Ag on Hg's site"}, "method": {"name": "HSE06 supercell at one k-point, with the atoms held where r²SCAN+rVV10 left them after a search in PBEsol, and corrected for its size", "program": "VASP 6.6.1, with our DFT code for the band gap and the permittivities, and pydefect 0.10.1 for the correction"}, "notes": ["Charges from +1 to −3 were calculated, in a supercell of 84 atoms whose images lie 9.7 Å apart. There, at one mean-value k-point, away from Γ, VASP relaxed 16 defect structures with PBEsol, and then, with r²SCAN+rVV10, the best at each charge that the defect held. A relaxation stops, often at its first step in the second functional, once it is predicted to gain under 4 meV more in the first or 8 meV in the second, and that gain is counted. One that runs out of steps may have up to 50 meV left. The size correction (after Kumagai and Oba) uses a static permittivity of 6.5 to 9.4 by axis.", "Where Ag has a partly filled d or f shell, its levels are less sure, since its structures and spins come from semilocal functionals, and a hybrid too can misplace such a shell.", "Each charge's spin was chosen at a k-point that splits degenerate levels, and in PBEsol unless another came close there, so a higher one may be the true one. Only the nearest neighbours are listed, so longer bonds may be left out.", "The remaining notes are on the crystal's structure and ground state.", "The gap in r²SCAN+rVV10 is typically 20 to 30% too narrow, by our tests."], "caution": "Some of these results are doubtful; see the notes after them.", "values": {"host_band_gap_eV": 3.78, "stable_charges": [1, 0, -1], "transition_levels": [{"charges": "+1/0", "above_valence_band_eV": 0.47, "below_conduction_band_eV": 3.31}, {"charges": "0/-1", "above_valence_band_eV": 1.97, "below_conduction_band_eV": 1.81}]}, "structure": {"cell": {"a": 6.517, "b": 7.163, "c": 7.621, "beta": 114.42}, "sites": [["Hg", "4e", 0.004, 0.1311, 0.2725], ["N", "4e", 0.4135, 0.159, 0.0811], ["H", "4e", 0.2754, 0.6358, 0.9502], ["O", "4e", 0.1095, 0.6305, 0.9024], ["O", "4e", 0.213, 0.1049, 0.0384], ["O", "4e", 0.4266, 0.5722, 0.2977], ["O", "4e", 0.4434, 0.2005, 0.4961]], "relaxed_in": "r²SCAN+rVV10", "starting_structure": "a calculated one from the Materials Project"}, "ground_state": {"method": "r²SCAN+rVV10", "program": "our DFT code", "energy_above_hull_meV_per_atom": 0, "magnetic_order": "none"}, "notes_on_the_results": {"notes": ["VASP then ran HSE06 on three of the defect's structures and on the perfect cell, with the atoms held. Those are the states that were stable in r²SCAN or might become so, with any other spin that lay lowest in PBEsol but that neither of the two could hold, and the hybrid hasn't tested any other charge. The valence-band top is the perfect cell's highest level, moved by r²SCAN's step from its k-point to the true top, and the gap of 3.8 eV is HSE06's by our DFT code. These values leave out spin–orbit coupling, which narrows the ground state's gap by 0.03 eV.", "As the Fermi level rises through the gap, the defect's charge goes from +1 to 0, then −1. (+1/0) lies 0.47 eV above the valence-band top and 3.31 eV below the conduction-band bottom. (0/−1) lies 1.97 eV above the valence-band top and 1.81 eV below the conduction-band bottom.", "Counting from the valence-band top, the study from r²SCAN+rVV10's energies, in the same gap, has (+1/0) at 0.89 eV; (0/−1) at 2.16 eV.", "At a charge of −1, it has 7 O at 2.25 to 2.74 Å and 2 H at 2.64 to 2.71 Å, where Hg had 7 O at 2.10 to 2.86 Å and 2 H at 2.54 to 2.58 Å. At a charge of 0, with one unpaired electron and 57% of the atoms' spin on one Ag, it has 6 O at 2.09 to 2.54 Å and 1 H at 2.52 Å, where Hg had 4 O at 2.10 to 2.66 Å and 1 H at 2.54 Å. At a charge of +1, it has 4 O at 1.99 to 2.20 Å and 1 H at 2.46 Å, where Hg had 2 O at 2.10 Å and 1 H at 2.54 Å, and lies 0.3 Å off the site, and one O atom has moved 0.8 Å towards the defect's site.", "In the study in r²SCAN, the last hole at a charge of +1 is bound hardly more deeply, if at all, than one that traps itself in the perfect crystal, which gains 0.84 eV with its self-interaction avoided. So it may belong or pass to the host, and that charge may not be stable. HSE06 often makes so wide a gap too narrow, by a few tenths of an eV or, in the widest, by over 2 eV, so levels may lie further from one edge or both than is given, and one just inside the true gap may be missed."], "on_the_method": {"known_error": "Only two deep acceptors' levels were checked, which were 0.06 and 0.13 eV deeper than measured."}}, "run_times": {"this_property": ["Our DFT code, r²SCAN single point (28 atoms, 36 k-points): 7 s on 4 vCPUs (AMD EPYC 9R45).", "Our DFT code, r²SCAN single point (28 atoms, 120 k-points): 10 s on 16 vCPUs (AMD EPYC).", "Our DFT code, r²SCAN single point with band energies, 2 runs (28 atoms, 36 k-points): 8 s (bands at 16 k-points) and 14 s (bands at 92 k-points) on 16 vCPUs (AMD EPYC).", "Our DFT code, HSE06 single point with band energies (28 atoms, 36 k-points, bands at 1 k-point): 3.2 min on 16 vCPUs (Intel Xeon).", "Our DFT code, r²SCAN single point with band energies (28 atoms, 60 k-points, bands at 4 k-points): 12 s on 16 vCPUs (Intel Xeon).", "Our DFT code, r²SCAN DFPT Γ-point phonons, permittivity and Born charges with their ground state (28 atoms, 48 k-points, further k-points of its own for the field's response): 1.9 min on 16 vCPUs (Intel Xeon).", "pydefect, finite-size charge corrections, 18 runs: 2 to 4 s each on 4 vCPUs, summing to 44 s.", "Its runs, timed or not, include those on the perfect crystal, and the semilocal search for the defect's structures."]}}